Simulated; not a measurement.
{"series": "H on the dangling bonds in a stack of Al₂O₃ on In-terminated InP(001)", "what_changes": "the site", "about": "These values are gathered from the members' own records, and the series may have further members that aren't given here. A pair of members is compared in the methods that have both. The methods disagree on it if two put it in opposite orders, each by more than any stated margin, and it's otherwise too close to tell if one is within that margin. Signs are counted likewise. A percentage is null where the mean size is within the margin. Agreement between methods doesn't show that they're right.", "quantities": [{"quantity": "the binding energy against the free atoms or radicals, in eV, with the Fermi level at mid-gap in InP", "methods_and_checks": ["Plane-wave PAW DFT, with waves that fade out about a cutoff of 510 eV and end at 561, the one k-point (¼, ¼, ¼) and 0.01 eV of Gaussian smearing. The meta-GGA r²SCAN and the screened hybrid HSE06 each relaxed all the atoms, at a fixed lattice. The learned potential PET-MAD proposed the forms. Each defect is in its lowest held charge, and a group such as OH is whole unless a note says otherwise. A layer's band edges are calculated apart, in the same functional on a k-mesh, and lined up by the potential at its inner atoms. They are the bulk material's, and lack a thin layer's confinement, though a monolayer's are those of the lone sheet. A crystal's have r²SCAN's shift from spin–orbit coupling, which nothing else has, and a glass's lie in the tails of its bands. Against 10 measured activation energies of H₂'s reaction with dangling bonds and of the H's loss, with zero-point terms, HSE06 was 0.35 eV off on average (16% of their size). That missed our marks, but beat predicting no change between like cases. The others' mean misses were: HISS 0.36 eV (17%), r²SCAN 0.39 eV (18%). At the Si and Ge of a channel, its barriers counted from H₂ in the gas were on average 0.33 eV too low (21%), and its energies to free an H atom 0.48 eV too high (18%). Some of the measured barriers count from H₂ dissolved in the oxide, which could move that first error by 0.1 eV (6%) either way. Those are all in Si, SiGe, SiC or SiO₂, and no other material's, passivant's or step's energy was checked. r²SCAN's anharmonic X–H stretches were on average 2.6% from 12 measured ones, some of them on free surfaces. That failed our check, as it did no better between like cases than predicting no change. Against 10 measured levels of dangling bonds at Si and SiC under SiO₂, HSE06 was 0.58 eV off on average (28% of the gap). That failed our check, as it did no better between like cases than predicting no change. On Si its +1/0 levels were on average 0.31 eV too low (28%), and its 0/−1 levels 0.13 eV too high (12%). On SiC those of a C adatom over a second-layer C, which may not be the measured centre, were 2.01 eV too high (62%). Against 46 measured levels of main-group defects in bulk crystals, placed in the middle of such stacks' channels, HSE06 gave a value for 43, and was 0.13 eV off on average (7% of the gap). That missed our marks, but beat predicting no change between like cases. Against 24 measured levels of transition metals placed likewise, HSE06 was 0.18 eV off on average (13% of the gap). That passed our check. Against 9 measured levels in insulators, which are less surely assigned, HSE06 gave a value for 7, and was 0.54 eV off on average (8% of the insulator's calculated gap), mostly too low. That missed our marks, but beat predicting no change between like cases. Against 36 measured valence offsets at insulators, HSE06 was 0.73 eV off on average (36% of their size), mostly too low. That missed our marks, but beat predicting no change between like cases. HSE06's isotropic hyperfine couplings were a median of 22% from 9 measured ones. That missed our marks, but beat predicting no change between like cases. For Al₂O₃ on In-terminated InP(001), the HSE06 barrier for electrons from the valence edge of InP into amorphous Al₂O₃, as a mean over its interfaces, is 0.16 eV (4%) over the median of 2 laboratories' measurements, which span 0.6 eV. On Al₂O₃ on In-terminated InP(001): The disorder of so small a cell leaves a built-in field of about 0.5 V/nm in the film, in HSE06, which shifts its levels with depth."], "members": [{"member": "a dangling bond on In, backed by two P and one O, at H114, 0.4 Å into the InP from interface 1, the upper cation-terminated (001) face of InP under Al₂O₃", "note": "At mid-gap HSE06 has the charge +1 when bare, and 0 with the passivant. Bare: In HSE06's charge +1 the stack has rebonded well beyond the defect, and an atom over 5 Å away has moved by over 1 Å. Its energy and levels include that rearrangement."}, {"member": "a dangling bond on In, backed by two P and one O, at H122, 0.3 Å into the InP from interface 2, the lower cation-terminated (001) face of InP under Al₂O₃", "note": "At mid-gap HSE06 has the charge +1 when bare, and 0 with the passivant. At the valence edge the capped site is only metastable, as HSE06 puts it 1.09 eV over the bare defect and a separate proton. The energies given are the capped site's, and no form with the H as a proton beside the bare defect is counted. Bare: In HSE06's charge +1 every held start rebonded, so that the defect left the site at which it was made, or spread into the glass. A level to a charge that stayed includes that rearrangement, which needn't be undone when the carrier returns.", "HSE06": 1.68, "HISS": 1.72, "r²SCAN": 1.94}]}, {"quantity": "the energy that passivation takes up, in eV, with atoms exchanged with their elements and the Fermi level at mid-gap in InP", "methods_and_checks": ["Plane-wave PAW DFT, with waves that fade out about a cutoff of 510 eV and end at 561, the one k-point (¼, ¼, ¼) and 0.01 eV of Gaussian smearing. The meta-GGA r²SCAN and the screened hybrid HSE06 each relaxed all the atoms, at a fixed lattice. The learned potential PET-MAD proposed the forms. Each defect is in its lowest held charge, and a group such as OH is whole unless a note says otherwise. A layer's band edges are calculated apart, in the same functional on a k-mesh, and lined up by the potential at its inner atoms. They are the bulk material's, and lack a thin layer's confinement, though a monolayer's are those of the lone sheet. A crystal's have r²SCAN's shift from spin–orbit coupling, which nothing else has, and a glass's lie in the tails of its bands. Against 10 measured activation energies of H₂'s reaction with dangling bonds and of the H's loss, with zero-point terms, HSE06 was 0.35 eV off on average (16% of their size). That missed our marks, but beat predicting no change between like cases. The others' mean misses were: HISS 0.36 eV (17%), r²SCAN 0.39 eV (18%). At the Si and Ge of a channel, its barriers counted from H₂ in the gas were on average 0.33 eV too low (21%), and its energies to free an H atom 0.48 eV too high (18%). Some of the measured barriers count from H₂ dissolved in the oxide, which could move that first error by 0.1 eV (6%) either way. Those are all in Si, SiGe, SiC or SiO₂, and no other material's, passivant's or step's energy was checked. r²SCAN's anharmonic X–H stretches were on average 2.6% from 12 measured ones, some of them on free surfaces. That failed our check, as it did no better between like cases than predicting no change. Against 10 measured levels of dangling bonds at Si and SiC under SiO₂, HSE06 was 0.58 eV off on average (28% of the gap). That failed our check, as it did no better between like cases than predicting no change. On Si its +1/0 levels were on average 0.31 eV too low (28%), and its 0/−1 levels 0.13 eV too high (12%). On SiC those of a C adatom over a second-layer C, which may not be the measured centre, were 2.01 eV too high (62%). Against 46 measured levels of main-group defects in bulk crystals, placed in the middle of such stacks' channels, HSE06 gave a value for 43, and was 0.13 eV off on average (7% of the gap). That missed our marks, but beat predicting no change between like cases. Against 24 measured levels of transition metals placed likewise, HSE06 was 0.18 eV off on average (13% of the gap). That passed our check. Against 9 measured levels in insulators, which are less surely assigned, HSE06 gave a value for 7, and was 0.54 eV off on average (8% of the insulator's calculated gap), mostly too low. That missed our marks, but beat predicting no change between like cases. Against 36 measured valence offsets at insulators, HSE06 was 0.73 eV off on average (36% of their size), mostly too low. That missed our marks, but beat predicting no change between like cases. HSE06's isotropic hyperfine couplings were a median of 22% from 9 measured ones. That missed our marks, but beat predicting no change between like cases. For Al₂O₃ on In-terminated InP(001), the HSE06 barrier for electrons from the valence edge of InP into amorphous Al₂O₃, as a mean over its interfaces, is 0.16 eV (4%) over the median of 2 laboratories' measurements, which span 0.6 eV. On Al₂O₃ on In-terminated InP(001): The disorder of so small a cell leaves a built-in field of about 0.5 V/nm in the film, in HSE06, which shifts its levels with depth."], "members": [{"member": "a dangling bond on In, backed by two P and one O, at H114, 0.4 Å into the InP from interface 1, the upper cation-terminated (001) face of InP under Al₂O₃", "note": "At mid-gap HSE06 has the charge +1 when bare, and 0 with the passivant. Bare: In HSE06's charge +1 the stack has rebonded well beyond the defect, and an atom over 5 Å away has moved by over 1 Å. Its energy and levels include that rearrangement.", "HISS": 0.05, "r²SCAN": 0.02}, {"member": "a dangling bond on In, backed by two P and one O, at H122, 0.3 Å into the InP from interface 2, the lower cation-terminated (001) face of InP under Al₂O₃", "note": "At mid-gap HSE06 has the charge +1 when bare, and 0 with the passivant. At the valence edge the capped site is only metastable, as HSE06 puts it 1.09 eV over the bare defect and a separate proton. The energies given are the capped site's, and no form with the H as a proton beside the bare defect is counted. Bare: In HSE06's charge +1 every held start rebonded, so that the defect left the site at which it was made, or spread into the glass. A level to a charge that stayed includes that rearrangement, which needn't be undone when the carrier returns.", "HSE06": 0.59, "HISS": 0.55, "r²SCAN": 0.39}]}]}